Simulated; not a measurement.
{"fragment": "CoH(PF3)3", "formula": "CoP3HF9", "face": "CoAl(110)", "about": "Part of a network of reactions for the thermal atomic layer deposition of CoAl on itself. The slab was cut from the crystal at rev-vdW-DF2's lattice (a = 2.839 Å), and is 6.2 Å thick, with its lowest 50% of atoms held and Al and Co outermost. It's the face that NiAl and RhAl have lowest in rev-vdW-DF2, and its surface energy is 5% above that of CoAl's own lowest, (210), at the middle of the film's range of chemical potentials. In rev-vdW-DF2's tests of this slab with Cl, CO and an adatom, a finer k-mesh than the energies' moved an energy of adsorption by up to 0.02 eV (0.8%), a wider cell (where the site was the same) by 0.006 eV (0.3%), and more held layers by 0.04 eV (1.9%), where the percentages are of those energies' mean size. The clean slab has no moment in rev-vdW-DF2, but r²SCAN+rVV10 has a magnetic state that is 41 meV an atom lower, which isn't used.", "method": "Plane-wave PAW DFT. rev-vdW-DF2 made the structures and vibrations, from starts that learned potentials proposed, and r²SCAN+rVV10, optB88-vdW and RPBE are single points on those structures. optB88-vdW is close kin to rev-vdW-DF2, so their agreement shows little, and RPBE has no dispersion, so it binds large fragments too weakly. A star marks what is adsorbed. Each fragment is alone in its cell on a clean face, where a film that grows is crowded and rough. Energies are electronic, with no zero-point energy unless they say so. The slab is Al56Co56, with its lowest 56 atoms held, in a cell of 1.60 nm² by 25 Å, with a dipole correction. Its k-mesh is 2×2 shifted for structures and 2×2 shifted for energies, which are extrapolated from a Gaussian smearing of 0.2 eV. Each energy had a search for lower electronic states. rev-vdW-DF2's also tested for a magnet, and the other methods have spin only where it found one. Free molecules and solids were relaxed in rev-vdW-DF2 too, in cells and meshes of their own, and each method has one cutoff for them and the slab. Atoms count as bonded within 1.22 times the sum of their covalent radii plus 0.1 Å, and hollows of different stacking aren't told apart. Wavenumbers are with the slab held still, so by the reduced mass the stretch of a bond to one of its atoms is too low, by up to about half where that atom is much the lighter.", "search": "The learned potential PET-MAD relaxed 112 starts, which were made by docking it at random sites. It then tried 96 changes to the lowest. Another learned potential relaxed 144 more starts. DFT relaxed 6 of the proposed structures.", "known_errors": ["Against 9 binding energies of H, O and small molecules on Ru, Rh and Ir, derived from measurements, the mean absolute error was 0.33 eV (29% of the mean size) in rev-vdW-DF2, 0.49 (43%) in r²SCAN+rVV10, 0.33 (29%) in optB88-vdW and 0.29 (25%) in RPBE. In rev-vdW-DF2, all of them were too strong. RPBE's error is mostly that of NH₃ and two alkanes, which it binds too weakly or not at all. In rev-vdW-DF2, 7 differences between them of over 0.2 eV (0.61 on average) were 25% off, and 100% had the right sign. So rev-vdW-DF2 missed our pass mark (0.2 eV and 25%, with differences under 50% off and 85% right in sign). Trends between faces are barely tested. No measured case had a halogen, a precursor or a large ligand, or was on Mo or a compound.", "In all 26 whole reactions that were checked against tabulated enthalpies (of metal halides, carbonyls and RuO₄), all four methods put the way from the gaseous precursor to the film too far uphill, by a mean 1.6 to 1.9 eV a molecule (47% to 57% of the mean size). Their spread doesn't show this error, and how it's shared among the steps is unknown.", "A random 75 early fragments were searched again, about three times as hard and from another seed. In rev-vdW-DF2 that found a state over 0.1 eV lower (3% of a mean formation energy) in 6 of them, by at most 0.8 eV. The larger ones among them had had about 50 to 65 starts on PET-MAD, where later ones have 112."], "first_starts_that_became_something_else_on_PET-MAD": {"CoH(PF2)(PF3)2* + F*": 35, "CoH(PF2)2(PF3)* + 2 F*": 16, "CoH(PF2)(PF)(PF3)* + 3 F*": 6, "Co(PF2)(PF)(PF3)* + 3 F* + H*": 4, "others": 21}, "outcome": "No minimum was found in which it stays whole. In rev-vdW-DF2 the lowest of its starts relaxed to CoH(PF2)(PF3)2* + F*.", "run_times": ["a search for a fragment's poses with the learned potential PET-MAD (126 atoms): 1,275 s on 16 vCPUs (AMD EPYC).", "relaxations with a learned potential, and not DFT (126 atoms): 27 s on one shared H100.", "rev-vdW-DF2 relaxation of a slab, 7 runs (112 to 126 atoms): 90 to 1,629 s each on 16 vCPUs (AMD EPYC, Intel Xeon).", "rev-vdW-DF2 single point on a slab, with a search for lower electronic states, 2 runs (112 atoms): 39 to 1,144 s each on 16 vCPUs (AMD EPYC).", "r²SCAN+rVV10 single point on a slab, with a search for lower electronic states (112 atoms): 229 s on 16 vCPUs (AMD EPYC).", "optB88-vdW single point on a slab, with a search for lower electronic states (112 atoms): 59 s on 16 vCPUs (AMD EPYC).", "RPBE single point on a slab, with a search for lower electronic states (112 atoms): 37 s on 16 vCPUs (AMD EPYC)."]}